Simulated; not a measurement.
{"formula": "In14GaBi", "space_group": "P4/mmm", "property": "Bader charges", "method": {"name": "r²SCAN, with Bader's analysis of the density", "program": "our DFT code", "known_error": "In our tests on over 100 crystals, our DFT code's and VASP's mean charges of an element differed by 0.01 e in the median, and by about 0.3 e at most, in perchlorates, where our DFT code's match a calculation with all the electrons."}, "notes": ["A Bader charge is not an oxidation state: in a salt it's usually smaller, and in an alloy it also counts how the atoms share the space.", "Our own script averages the atoms' charges, and gives any maximum of the density on a bond between two like atoms of a non-metal or metalloid to those atoms.", "Electrons between the atoms, as in an electride, count as an atom's unless the density has a maximum there.", "The values leave out spin–orbit coupling."], "values": {"mean_charges_e": {"In": 0.03, "Ga": -0.13, "Bi": -0.25}, "mean_basin_volumes_Å3": {"In": 26.2, "Ga": 23.5, "Bi": 31.3}}, "structure": {"cell": {"a": 6.884, "c": 8.9}, "sites": [["In", "1a", 0, 0, 0], ["In", "1c", 0.5, 0.5, 0], ["In", "2e", 0, 0.5, 0.5], ["In", "2f", 0, 0.5, 0], ["In", "8r", 0.2428, 0.2428, 0.2516], ["Ga", "1b", 0, 0, 0.5], ["Bi", "1d", 0.5, 0.5, 0.5]], "relaxed_in": "r²SCAN", "starting_structure": "a calculated one from the Alexandria database"}, "ground_state": {"method": "r²SCAN", "program": "our DFT code", "energy_above_hull_meV_per_atom": 60, "magnetic_order": "none"}, "run_times": {"this_property": ["Our DFT code, r²SCAN single point with Bader charges (16 atoms, 490 k-points): 18 s on 16 vCPUs (AMD EPYC)."]}}